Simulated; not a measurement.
{"formula": "NiTiO3", "space_group": "R-3", "property": "relaxed structure and ground state", "method": {"name": "revPBE", "program": "dft", "in_general": "The crystal is relaxed with density functional theory in a plane-wave PAW code, using revPBE, a GGA functional, with spin. DFT starts from a learned potential's guess (PET-MAD or PET-OMat) where that lies near the starting structure, and from the starting structure too where the guess goes far. A few collinear magnetic orders are tried wherever a moment survives, and the relaxation keeps the starting symmetry unless such an order lowers it. All this is at 0 K, for perfectly ordered crystals, without zero-point energy, spin–orbit coupling, a Hubbard U or long-range dispersion forces."}, "values": {"volume_Å3_per_atom": 10.46, "density_g_per_cm3": 4.91, "formation_energy_eV_per_atom": -1.935, "band_gap_eV": 1.32, "least_direct_gap_eV": 1.34, "magnetic_order": "antiferromagnetic", "net_spin_moment_μB_per_formula_unit": 0.0, "largest_atomic_spin_moment_μB": 1.52}, "structure": {"cell": {"a": 5.09, "c": 13.977}, "sites": [["Ni", "6c", 0, 0, 0.1519], ["Ti", "6c", 0, 0, 0.3579], ["O", "18f", 0.0141, 0.6986, 0.253]], "relaxed_in": "revPBE", "starting_structure": "a measured one from the Crystallography Open Database", "before_relaxation": {"space_group": "R-3", "cell": {"a": 5.032, "c": 13.792}, "sites": [["Ni", "6c", 0, 0, 0.1494], ["Ti", "6c", 0, 0, 0.3555], ["O", "18f", 0.0178, 0.7027, 0.2545]]}}, "measured": ["Measured at an unlisted temperature: a = 5.032 Å and c = 13.792 Å (Liferovich and Mitchell, Physics and Chemistry of Minerals, 2005; COD 9007389). The relaxed volume is 3.7% larger. In the measured cell, the relaxed fractional coordinates put every atom within 0.04 Å of its measured place."], "notes_on_the_results": {"notes": ["Relaxed NiTiO₃: space group R-3, 10 atoms in the primitive cell, 10.46 Å³ per atom, 4.91 g/cm³", "Neighbours: Ni has 6 O (3 at 2.07 and 3 at 2.11 Å) [NiO₆ octahedron, angles 80 to 99°]. Ti has 6 O (3 at 1.88 and 3 at 2.15 Å) [TiO₆ octahedron, uneven bonds, angles 79 to 104°]. O has 2 Ti at 1.88 and 2.15 Å and 2 Ni at 2.07 and 2.11 Å. The shortest Ni–Ti distance is 2.88 Å, Ni–Ni 2.97 Å and Ti–Ti 3.02 Å.", "Formation energy: −1.935 eV per atom, from ferromagnetic fcc Ni (space group Fm-3m), hcp Ti (space group P6_3/mmc) and O₂ molecules.", "Magnetism: antiferromagnetic, with no net moment. Spins are opposed in all of the Ni–Ni pairs at 2.97 Å and in all at 4.25 Å. The spins form alternating (012) layers, 1.5 to 2.3 Å apart. The moments within atomic spheres, whose radii are about 0.4 of each atom's shortest bond and so grow with it, are Ni ±1.52 μB.", "This is the lowest state found from nine collinear starts. On the structure relaxed from parallel spins, rougher runs with fewer k-points give the states these energies in meV per Ni, by the share of Ni–Ni pairs that are opposed: this order (all at 2.97 Å and all at 4.23 Å), −9.0; none at 2.97 Å and all at 4.23 Å, −8.9; all at 2.97 Å and none at 4.23 Å, −8.8; 2/3 at 2.97 Å and none at 4.23 Å, −7.3; parallel, 0. With each relaxed and with the full k-points, this state lies 9.8 meV per Ni below parallel spins. The list leaves out further states, from −5.6 up.", "Band gap (revPBE): 1.32 eV, indirect, from a point near k = (0.16, 0.37, 0.66) to the zone-boundary point k = (0, 0.5, 1). At their nearest, the two edges' k-points lie 0.26 Å⁻¹ apart. The least direct gap is 1.34 eV, at the zone-boundary point k = (0, 0.5, 1). Here k is in the reciprocal axes of the conventional cell."]}, "run_times": {"this_calculation": ["revPBE single point, 12 runs: from 3 s (10 atoms, 4×4×4 k-mesh, light settings) to 83 s (10 atoms, 432 k-points, spin-polarised) on 4 vCPUs (Intel Xeon), summing to 4.4 min.", "revPBE relaxation, 2 runs (10 atoms, 98 k-points, spin-polarised): 40 s (5 steps) and 95 s (8 steps) on 4 vCPUs (Intel Xeon).", "revPBE single point with band energies (10 atoms, 432 k-points, bands at 91 k-points, spin-polarised): 38 s on 16 vCPUs (Intel Xeon).", "revPBE single point with band energies (10 atoms, 432 k-points, bands at 22 k-points, spin-polarised): 2.2 min on 4 vCPUs (Intel Xeon).", "Together these used 46 vCPU-minutes."]}}